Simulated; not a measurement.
{"material": "monolayer MoS₂ on PtTe₂", "family": "contacts to monolayer semiconductors", "design": {"channel": "MoS2", "contact": "PtTe2", "face": null}, "system": "monolayer MoS₂ on PtTe₂", "channel": "MoS₂", "contact": "PtTe₂", "contact_structure": "1T", "contact_face": "(0001)", "method": "One unstrained sheet on a slab of the contact, relaxed in r²SCAN+rVV10 by our DFT code, with 0.1 eV of Gaussian smearing, from a structure that the learned potential PET-MAD had chosen and relaxed. The free sheet's HSE06 band edges, with spin–orbit shifts from r²SCAN in VASP, are placed by the electrostatic potential at the sheet's innermost atoms. The values are the cells' weighted mean.", "check_against_measurements": {"summary": "Against published spectra of 18 monolayers on clean conductors (such as those of Bruix et al.), hole barriers were 0.20 eV off (root mean square, and 0.64 at worst), and the change from one channel to another 0.13 eV off, while three monolayer transistors' electron barriers (Xing et al. and Liu et al.) were 0.16 to 0.63 eV under the calculated ones. The change from one contact to another is much less sure: in those spectra it was 0.23 eV off, no better than predicting no change (0.20), and in devices, mostly of thicker flakes that were calculated as one sheet, it was 0.34 eV off against 0.42, a gain that rests on one laboratory's series, with only 5 of 14 large calculated changes measured at half their size or more. One more measured contact gave no result, as its relaxation didn't settle. A later comparison, with one spectrum each of MoSSe, WSSe, PtTe₂, phosphorene, arsenene and PbI₂ (such as that of Sakano et al.), was worse: their hole barriers were 0.38 eV off (0.73 for phosphorene), and a change of channel 0.41 eV, against 0.73 for predicting none. Beyond those, only the dichalcogenides of Mo and W, PtSe₂, InSe and GaSe were compared. The other properties, the metallic compounds and most of the other contacts weren't.", "properties": {"electron barrier": {"bar": "missed, with an error of 0.23 eV in a change of contact in spectra, against 0.20 for predicting no change, though it met the bar in devices and, over all the spectra, for a change of channel", "least_change_taken_as_resolved": "0.45 eV"}, "hole barrier": {"bar": "missed, with an error of 0.23 eV in a change of contact in spectra, against 0.20 for predicting no change, though it met the bar in devices and, over all the spectra, for a change of channel", "least_change_taken_as_resolved": "0.45 eV"}}, "failed": {"a barrier's change between two contacts, against spectra": "an error in a change of 0.23 eV, against a bar of 0.40 and 0.20 for predicting no change, though it beat that against devices"}}, "limits": "This is an ideal, clean and static contact to an undoped sheet, unlike a metal that is evaporated straight onto one. The free sheet's edges are moved rigidly, which leaves out the contact's screening of the gap and the mixing of their states. Barriers read from transistors can be far lower. Only pure Fe, Co and Ni have spin, and no charge density wave is looked for, though a contact's free top layer can relax into one. The sheet can shift one thin slab's work function by up to about 0.3 eV.", "definitions": "The electron barrier is the sheet's conduction edge less the Fermi level, and the hole barrier the Fermi level less its valence edge. The spacing is between the two facing planes of atoms. The work of separation parts the two without letting either relax.", "free_sheet": {"structure": "2H", "lattice_A": [3.172, 3.172], "ionisation_energy_eV": 6.305, "electron_affinity_eV": 4.228}, "values": {"electron_barrier_eV": 0.346, "hole_barrier_eV": 1.731, "work_function_of_slab_underside_eV": 4.391, "vacuum_level_change_on_adding_sheet_eV": 0.19, "rigid_work_of_separation_J_per_m2": 0.286, "spacing_between_outer_planes_A": 3.453}, "cells": [{"contact_thickness": "2 layers", "contact_strains": [-0.0024, -0.0024], "area_A2": 183.02, "weight": 1, "values": {"electron_barrier_eV": 0.346, "hole_barrier_eV": 1.731, "work_function_of_slab_underside_eV": 4.391, "vacuum_level_change_on_adding_sheet_eV": 0.19, "rigid_work_of_separation_J_per_m2": 0.286, "spacing_between_outer_planes_A": 3.453}, "largest_force_eV_per_A": 0.019, "structure_from_learned_potential": {"cell_A": [[-4.758, 13.736, 0.0], [-9.517, -10.989, 0.0], [0.0, 0.0, 28.988]], "symbols": ["Mo", "S", "S", "Mo", "S", "S", "Mo", "S", "S", "Mo", "S", "S", "Mo", "S", "S", "Mo", "S", "S", "Mo", "S", "S", "Mo", "S", "S", "Mo", "S", "S", "Mo", "S", "S", "Mo", "S", "S", "Mo", "S", "S", "Mo", "S", "S", "Mo", "S", "S", "Mo", "S", "S", "Mo", "S", "S", "Mo", "S", "S", "Mo", "S", "S", "Mo", "S", "S", "Mo", "S", "S", "Mo", "S", "S", "Te", "Te", "Te", "Te", "Te", "Te", "Te", "Te", "Te", "Te", "Te", "Te", "Te", "Pt", "Pt", "Pt", "Pt", "Pt", "Pt", "Pt", "Pt", "Pt", "Pt", "Pt", "Pt", "Pt", "Te", "Te", "Te", "Te", "Te", "Te", "Te", "Te", "Te", "Te", "Te", "Te", "Te", "Te", "Te", "Te", "Te", "Te", "Te", "Te", "Te", "Te", "Te", "Te", "Te", "Te", "Pt", "Pt", "Pt", "Pt", "Pt", "Pt", "Pt", "Pt", "Pt", "Pt", "Pt", "Pt", "Pt", "Te", "Te", "Te", "Te", "Te", "Te", "Te", "Te", "Te", "Te", "Te", "Te", "Te"], "positions_A": [[-13.538, -2.449, 20.327], [-13.512, -0.628, 21.902], [-13.564, -0.606, 18.789], [-15.123, 0.297, 20.385], [-15.095, 2.138, 21.936], [-15.151, 2.117, 18.827], [-16.707, 3.044, 20.398], [-16.7, 4.905, 21.917], [-16.714, 4.844, 18.805], [-18.292, 5.792, 20.345], [-18.291, 7.639, 21.876], [-18.298, 7.61, 18.762], [-11.95, 0.298, 20.323], [-11.939, 2.131, 21.876], [-11.96, 2.127, 18.762], [-13.536, 3.044, 20.334], [-13.533, 4.88, 21.884], [-13.541, 4.872, 18.77], [-15.122, 5.792, 20.329], [-15.135, 7.627, 21.879], [-15.109, 7.624, 18.764], [-16.709, 8.541, 20.309], [-16.71, 10.365, 21.873], [-16.707, 10.384, 18.758], [-10.363, 3.047, 20.309], [-10.368, 4.87, 21.874], [-10.362, 4.891, 18.759], [-11.951, 5.795, 20.324], [-11.971, 7.606, 21.909], [-11.931, 7.652, 18.798], [-13.536, 8.544, 20.343], [-13.566, 10.363, 21.917], [-13.501, 10.389, 18.806], [-15.121, 11.29, 20.331], [-15.132, 13.12, 21.889], [-15.106, 13.123, 18.775], [-8.78, 5.795, 20.332], [-8.778, 7.599, 21.929], [-8.785, 7.659, 18.82], [-10.366, 8.543, 20.394], [-10.381, 10.358, 21.982], [-10.347, 10.393, 18.877], [-11.949, 11.291, 20.409], [-11.973, 13.135, 21.953], [-11.918, 13.108, 18.846], [-13.533, 14.037, 20.351], [-13.545, 15.883, 21.885], [-13.519, 15.854, 18.77], [-5.607, 5.794, 20.321], [-5.587, 7.609, 21.898], [-5.631, 7.645, 18.785], [-7.194, 8.541, 20.383], [-7.17, 10.357, 21.971], [-7.218, 10.389, 18.866], [-8.778, 11.288, 20.447], [-8.773, 13.138, 21.988], [-8.779, 13.099, 18.883], [-10.361, 14.036, 20.411], [-10.368, 15.899, 21.922], [-10.352, 15.831, 18.811], [-11.948, 16.783, 20.333], [-11.948, 18.618, 21.88], [-11.953, 18.615, 18.766], [0.016, 0.016, 15.348], [-2.192, 3.394, 15.358], [-4.025, -0.193, 15.362], [-5.861, -3.816, 15.361], [-7.682, -7.402, 15.345], [-4.388, 6.763, 15.363], [-6.231, 3.181, 15.357], [-8.07, -0.412, 15.355], [-9.89, -4.017, 15.363], [-6.574, 10.14, 15.362], [-8.416, 6.539, 15.349], [-10.252, 2.965, 15.334], [-12.075, -0.626, 15.359], [-2.073, 1.065, 13.968], [-4.269, 4.442, 13.968], [-6.101, 0.85, 13.971], [-7.931, -2.745, 13.975], [-9.76, -6.334, 13.963], [-6.462, 7.821, 13.969], [-8.294, 4.228, 13.948], [-10.13, 0.635, 13.951], [-11.957, -2.956, 13.97], [-3.902, -2.532, 13.981], [-5.731, -6.126, 13.958], [-12.322, 4.021, 13.939], [-4.635, 11.416, 13.967], [-1.958, -1.263, 12.608], [-4.15, 2.115, 12.604], [-5.976, -1.478, 12.612], [-7.806, -5.063, 12.6], [-9.646, -8.655, 12.59], [-6.338, 5.501, 12.595], [-8.171, 1.899, 12.589], [-10.004, -1.694, 12.6], [-2.32, 5.711, 12.602], [-8.536, 8.887, 12.605], [-10.367, 5.292, 12.579], [-12.208, 1.69, 12.584], [-4.515, 9.092, 12.604], [0.0, 0.0, 9.764], [-2.196, 3.381, 9.764], [-4.026, -0.211, 9.764], [-5.856, -3.804, 9.764], [-7.687, -7.396, 9.764], [-4.392, 6.763, 9.764], [-6.223, 3.17, 9.764], [-8.053, -0.423, 9.764], [-9.883, -4.015, 9.764], [-6.589, 10.144, 9.764], [-8.419, 6.551, 9.764], [-10.249, 2.959, 9.764], [-12.079, -0.634, 9.764], [-2.074, 1.057, 8.391], [-4.27, 4.438, 8.391], [-6.101, 0.845, 8.391], [-7.931, -2.747, 8.391], [-9.761, -6.34, 8.391], [-6.467, 7.819, 8.391], [-8.297, 4.227, 8.391], [-10.127, 0.634, 8.391], [-11.957, -2.959, 8.391], [-3.904, -2.536, 8.391], [-5.734, -6.129, 8.391], [-12.323, 4.015, 8.391], [-4.636, 11.412, 8.391], [-1.952, -1.268, 7.0], [-4.148, 2.113, 7.0], [-5.979, -1.479, 7.0], [-7.809, -5.072, 7.0], [-9.639, -8.664, 7.0], [-6.345, 5.495, 7.0], [-8.175, 1.902, 7.0], [-10.005, -1.691, 7.0], [-2.318, 5.706, 7.0], [-8.541, 8.876, 7.0], [-10.371, 5.283, 7.0], [-12.201, 1.691, 7.0], [-4.514, 9.087, 7.0]]}, "structure_after_dft": {"cell_A": [[-4.758, 13.736, 0.0], [-9.517, -10.989, 0.0], [0.0, 0.0, 28.988]], "symbols": ["Mo", "S", "S", "Mo", "S", "S", "Mo", "S", "S", "Mo", "S", "S", "Mo", "S", "S", "Mo", "S", "S", "Mo", "S", "S", "Mo", "S", "S", "Mo", "S", "S", "Mo", "S", "S", "Mo", "S", "S", "Mo", "S", "S", "Mo", "S", "S", "Mo", "S", "S", "Mo", "S", "S", "Mo", "S", "S", "Mo", "S", "S", "Mo", "S", "S", "Mo", "S", "S", "Mo", "S", "S", "Mo", "S", "S", "Te", "Te", "Te", "Te", "Te", "Te", "Te", "Te", "Te", "Te", "Te", "Te", "Te", "Pt", "Pt", "Pt", "Pt", "Pt", "Pt", "Pt", "Pt", "Pt", "Pt", "Pt", "Pt", "Pt", "Te", "Te", "Te", "Te", "Te", "Te", "Te", "Te", "Te", "Te", "Te", "Te", "Te", "Te", "Te", "Te", "Te", "Te", "Te", "Te", "Te", "Te", "Te", "Te", "Te", "Te", "Pt", "Pt", "Pt", "Pt", "Pt", "Pt", "Pt", "Pt", "Pt", "Pt", "Pt", "Pt", "Pt", "Te", "Te", "Te", "Te", "Te", "Te", "Te", "Te", "Te", "Te", "Te", "Te", "Te"], "positions_A": [[-13.534, -2.444, 20.26], [-13.508, -0.624, 21.832], [-13.563, -0.603, 18.719], [-15.121, 0.301, 20.32], [-15.092, 2.142, 21.865], [-15.152, 2.119, 18.756], [-16.704, 3.048, 20.334], [-16.695, 4.909, 21.847], [-16.713, 4.846, 18.735], [-18.289, 5.797, 20.278], [-18.286, 7.643, 21.808], [-18.295, 7.614, 18.692], [-11.946, 0.302, 20.254], [-11.936, 2.136, 21.804], [-11.958, 2.131, 18.689], [-13.534, 3.048, 20.266], [-13.529, 4.885, 21.812], [-13.54, 4.876, 18.697], [-15.119, 5.797, 20.26], [-15.13, 7.632, 21.808], [-15.106, 7.629, 18.692], [-16.704, 8.546, 20.239], [-16.705, 10.37, 21.804], [-16.704, 10.387, 18.687], [-10.36, 3.051, 20.241], [-10.366, 4.875, 21.803], [-10.36, 4.895, 18.688], [-11.949, 5.8, 20.254], [-11.967, 7.612, 21.838], [-11.927, 7.658, 18.726], [-13.533, 8.549, 20.271], [-13.562, 10.368, 21.846], [-13.496, 10.395, 18.734], [-15.117, 11.294, 20.26], [-15.128, 13.124, 21.818], [-15.102, 13.126, 18.703], [-8.776, 5.801, 20.263], [-8.775, 7.605, 21.859], [-8.782, 7.665, 18.748], [-10.363, 8.55, 20.324], [-10.378, 10.363, 21.914], [-10.342, 10.4, 18.809], [-11.945, 11.296, 20.339], [-11.969, 13.139, 21.883], [-11.912, 13.113, 18.774], [-13.528, 14.041, 20.282], [-13.542, 15.886, 21.815], [-13.516, 15.857, 18.7], [-5.602, 5.799, 20.253], [-5.584, 7.614, 21.83], [-5.629, 7.649, 18.716], [-7.191, 8.547, 20.316], [-7.166, 10.361, 21.903], [-7.219, 10.394, 18.797], [-8.775, 11.293, 20.383], [-8.768, 13.143, 21.92], [-8.777, 13.1, 18.815], [-10.356, 14.04, 20.345], [-10.364, 15.904, 21.853], [-10.348, 15.835, 18.742], [-11.944, 16.788, 20.266], [-11.945, 18.622, 21.813], [-11.95, 18.62, 18.698], [0.021, 0.016, 15.275], [-2.189, 3.398, 15.286], [-4.023, -0.192, 15.272], [-5.86, -3.815, 15.272], [-7.68, -7.4, 15.276], [-4.382, 6.765, 15.287], [-6.228, 3.184, 15.273], [-8.067, -0.411, 15.272], [-9.887, -4.014, 15.287], [-6.568, 10.143, 15.276], [-8.411, 6.539, 15.271], [-10.246, 2.967, 15.268], [-12.07, -0.624, 15.28], [-2.067, 1.068, 13.894], [-4.264, 4.445, 13.891], [-6.1, 0.852, 13.888], [-7.932, -2.744, 13.894], [-9.756, -6.334, 13.892], [-6.457, 7.82, 13.891], [-8.293, 4.23, 13.87], [-10.126, 0.639, 13.878], [-11.953, -2.954, 13.893], [-3.899, -2.532, 13.9], [-5.73, -6.129, 13.884], [-12.318, 4.022, 13.876], [-4.628, 11.419, 13.89], [-1.948, -1.26, 12.553], [-4.144, 2.12, 12.548], [-5.975, -1.478, 12.553], [-7.805, -5.068, 12.546], [-9.636, -8.655, 12.541], [-6.334, 5.5, 12.538], [-8.172, 1.903, 12.531], [-10.004, -1.689, 12.544], [-2.312, 5.713, 12.548], [-8.533, 8.879, 12.55], [-10.368, 5.289, 12.527], [-12.2, 1.696, 12.533], [-4.508, 9.093, 12.548], [0.0, 0.0, 9.936], [-2.196, 3.381, 9.936], [-4.026, -0.211, 9.936], [-5.856, -3.804, 9.936], [-7.687, -7.396, 9.936], [-4.392, 6.763, 9.936], [-6.223, 3.17, 9.936], [-8.053, -0.423, 9.936], [-9.883, -4.015, 9.936], [-6.589, 10.144, 9.936], [-8.419, 6.551, 9.936], [-10.249, 2.959, 9.936], [-12.079, -0.634, 9.936], [-2.074, 1.057, 8.591], [-4.27, 4.438, 8.591], [-6.101, 0.845, 8.591], [-7.931, -2.747, 8.591], [-9.761, -6.34, 8.591], [-6.467, 7.819, 8.591], [-8.297, 4.227, 8.591], [-10.127, 0.634, 8.591], [-11.957, -2.959, 8.591], [-3.904, -2.536, 8.591], [-5.734, -6.129, 8.591], [-12.323, 4.015, 8.591], [-4.636, 11.412, 8.591], [-1.952, -1.268, 7.2], [-4.148, 2.113, 7.2], [-5.979, -1.479, 7.2], [-7.809, -5.072, 7.2], [-9.639, -8.664, 7.2], [-6.345, 5.495, 7.2], [-8.175, 1.902, 7.2], [-10.005, -1.691, 7.2], [-2.318, 5.706, 7.2], [-8.541, 8.876, 7.2], [-10.371, 5.283, 7.2], [-12.201, 1.691, 7.2], [-4.514, 9.087, 7.2]]}}], "run_times": ["starting structure from the learned potential PET-MAD (141 atoms): 68 s on 16 vCPUs (AMD EPYC).", "r²SCAN+rVV10 relaxation in our DFT code (141 atoms): 1,445 s on 60 vCPUs (AMD EPYC).", "r²SCAN+rVV10 single point in our DFT code (141 atoms): 175 s on 60 vCPUs (AMD EPYC).", "r²SCAN+rVV10 single points on the whole and its two parts in our DFT code (141 atoms): 235 s on 60 vCPUs (AMD EPYC)."]}